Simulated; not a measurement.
{"formula": "BiZn2IrO8", "space_group": "Cmmm", "property": "magnetic ground state among collinear orders", "method": {"name": "r²SCAN", "program": "dft", "known_error": "On oxides and halides that come out as metals without a U in our tests, it told rightly whether a magnet has a net moment or is an antiferromagnet in 25 of 44, and gave moments to 32 of 38 that have no magnetic order. Its competing phases and elements may have used any of our builds. Put on one zero, their energies agreed within 0.13 meV per atom in nine of ten, but about one magnetic run in fifty ended in another state."}, "notes": ["The values leave out spin–orbit coupling."], "caution": "Some of these results are doubtful; see the notes after them.", "structure": {"cell": {"a": 6.494, "b": 6.622, "c": 6.436}, "sites": [["Bi", "2a", 0, 0, 0], ["Zn", "4l", 0, 0.5, 0.249], ["Ir", "2d", 0, 0, 0.5], ["O", "4g", 0.3123, 0, 0], ["O", "4h", 0.2794, 0, 0.5], ["O", "8n", 0, 0.1942, 0.2752]], "relaxed_in": "r²SCAN", "starting_structure": "a calculated one from the Alexandria database"}, "values": {"magnetic_order": "none", "kind_of_order_is_decided_in_this_method": true, "net_moment_μB_per_formula_unit": 0.0}, "ground_state": {"method": "r²SCAN", "program": "dft", "energy_above_hull_meV_per_atom": 81}, "notes_on_the_results": {"notes": ["No lower state came from starting with parallel or opposed spins.", "The ground state's bands, in r²SCAN, touch or overlap only slightly, and that functional can close a real gap."]}}